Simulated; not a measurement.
{"formula": "B3N3H3Br3", "space_group": "Pnma", "property": "band gap", "method": {"name": "HSE06, without phonons or spin–orbit coupling, but for the values that name the coupling", "program": "dft", "known_error": "In our tests on crystals of molecules or rare-gas atoms, HSE06's gap was 2 to 4.6 eV narrower than our G₀W₀'s and 3.8 narrower than one measured band gap, though 0.3 above one edge of absorption."}, "notes": ["Coordinates of k are in the reciprocal axes of the conventional cell."], "structure": {"cell": {"a": 14.022, "b": 13.737, "c": 4}, "sites": [["B", "4c", 0.0562, 0.25, 0.0559], ["B", "8d", 0.0749, 0.6599, 0.2123], ["N", "4c", 0.382, 0.25, 0.7984], ["N", "8d", 0.0124, 0.1606, 0.9674], ["H", "4c", 0.3195, 0.25, 0.9255], ["H", "8d", 0.0444, 0.0971, 0.0312], ["Br", "4c", 0.1752, 0.25, 0.3085], ["Br", "8d", 0.1363, 0.5394, 0.3443]], "relaxed_in": "r²SCAN+rVV10", "starting_structure": "a measured one from the Crystallography Open Database"}, "values": {"band_gap_eV": 6.21, "gap_type": "direct", "valence_top_at": "Γ", "conduction_bottom_at": "Γ", "least_direct_gap_eV": 6.21, "band_gap_with_spin_orbit_eV": 6.14}, "ground_state": {"method": "r²SCAN+rVV10", "program": "dft", "energy_above_hull_meV_per_atom": 70, "band_gap_eV": 5.42, "magnetic_order": "none"}, "notes_on_the_results": {"notes": ["The valence bands are as high at the zone-boundary point k = (0.5, 0, 0), to within 0.01 eV.", "The gap with spin–orbit coupling is HSE06's, less the 0.07 eV that the coupling takes from the gap in r²SCAN on this structure."]}, "run_times": {"this_property": ["HSE06 single point with band energies (48 atoms, 6 k-points, bands at 7 k-points): 48 s on 16 vCPUs (Intel Xeon).", "r²SCAN single point (48 atoms, 12 k-points): 16 s on 4 vCPUs (AMD EPYC).", "r²SCAN single point (48 atoms, 48 k-points): 13 s on 16 vCPUs (AMD EPYC).", "r²SCAN single point with band energies, 2 runs (48 atoms, 12 k-points): 21 s (bands at 39 k-points) and 28 s (bands at 72 k-points) on 16 vCPUs.", "r²SCAN+SOC single point with band energies (48 atoms, 12 k-points, with a search for the band edges over many further k-points): 61 s on 16 vCPUs (Intel Xeon).", "Together these used 47 vCPU-minutes.", "Of these, the runs added for a study of the band edges with spin–orbit coupling (methods run: r²SCAN, r²SCAN+SOC) used 34 vCPU-minutes.", "A calculation may also rest on runs that weren't added for it."]}}